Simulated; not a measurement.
{"material": "amorphous Al₇₅Si₂₅ oxide", "family": "silicate glasses and oxynitrides", "design": {"base": "Al", "second": "Si", "second_percent": 25, "third": null, "third_percent": 0, "fourth": null, "fourth_percent": 0, "nitrogen": 0}, "nominal_atomic_percent": {"Al": 28.57, "O": 61.9, "Si": 9.52}, "method": "One cell of this glass, which learned potentials quenched from the melt and DFT then relaxed. One cell's values scatter about the glass's. Springs kept the hot anions from pairing. So fast a quench leaves more disorder than a real glass has, and the composition may really crystallise or unmix. VASP then calculated the cells in r²SCAN+rVV10 at one k-point, without spin. A cell counts as relaxed if no force is over 0.15 eV/Å. A learned potential proposes how the ions follow a strain or a field, and directions in which it slides are pinned. That can leave one cell's modulus a fifth too high. The moduli are Voigt's averages, an upper bound. Neighbours are counted within 1.32 times the cation's usual distance to its three nearest anions, and their means are over the cations. The mean bond length averages each kind of bond's median. The formation energy is from the elements' crystals and molecules, whose runs had their own cutoff and k-meshes, with no correction. The electrons' responses are plain r²SCAN's. The spectrum is of independent electrons on a finer mesh, with the empty bands raised by HSE06's shift. Tauc's line is fitted where α is 30,000 to 200,000 per cm, and no gap is given where it ends well below the cells' lowest transitions. The index is at 633 nm, from ε∞ in a finite field, with that spectrum's dispersion.", "check_against_measurements": {"summary": "Against measurements on dense films and bulk glasses of oxides and oxynitrides, this method's mean error, and its root-mean-square error in a change, were: density 1% low and 5% (45 cases); Young's modulus 18% low and 21% (29 cases); index 1% high and 3% (34 cases); dielectric constant κ 3% low and 37% (76 cases); Tauc gap 13% low and 23% (31 cases, and 1 with no value). Over amorphous materials of all sorts, they were 1% high and 2% for 50 bond lengths, and 1% high and 13% for 53 coordination numbers. No formation energy or thermal conductivity was compared.", "properties": {"density": {"bar": "met", "least_change_taken_as_resolved": "12%"}, "Young's modulus": {"bar": "missed, with an error in a change of 21% (23% among films), against a bar of 11% and 64% for predicting no change", "least_change_taken_as_resolved": "26%"}, "refractive index": {"bar": "missed, with an error in a change of 4.1% among films, against a bar of 3.5% and 19% for predicting no change", "least_change_taken_as_resolved": "7%"}, "dielectric constant κ": {"bar": "missed, with an error in a change of 37% (45% among films), against a bar of 15% and 90% for predicting no change", "least_change_taken_as_resolved": "45%"}, "Tauc gap": {"bar": "missed, with an error in a change of 23%, against a bar of 9% and 39% for predicting no change", "least_change_taken_as_resolved": "26%"}, "mean bond length": {"bar": "missed, with an error in a change of 2.7% among films, against a bar of 2% and 22% for predicting no change", "least_change_taken_as_resolved": "4%"}, "mean coordination number": {"bar": "missed, with an error in a change of 13% (15% among films), against a bar of 10% and 69% for predicting no change", "least_change_taken_as_resolved": "17%"}}}, "atoms_in_the_cell": {"Al": 28, "O": 60, "Si": 9}, "density_g_per_cm3": 3.198, "youngs_modulus_gpa": 169.018, "mean_coordination": 4.595, "mean_bond_length_angstrom": 1.789, "formation_energy_ev_per_atom": -3.156, "static_dielectric_constant": 8.539, "refractive_index": 1.673, "tauc_gap_ev": 5.672, "bulk_modulus_gpa": 129.761, "shear_modulus_gpa": 65.873, "electronic_dielectric_constant": 2.76, "hse06_gap_between_levels_at_gamma_ev": 5.184, "failures": [], "structure_from_the_learned_potential": {"cubic_cell_side_angstrom": 10.086, "positions_angstrom": {"Al": [[1.609, 9.833, 7.128], [8.642, 8.498, 7.361], [7.174, 0.573, 2.235], [8.043, 8.028, 0.302], [5.858, 7.709, 2.482], [0.451, 3.692, 4.801], [6.473, 5.288, 4.72], [6.895, 6.27, 7.874], [3.931, 7.73, 6.36], [3.715, 8.772, 0.379], [6.344, 0.401, 9.743], [2.715, 1.409, 5.17], [8.226, 3.665, 6.614], [9.938, 4.795, 1.666], [0.594, 9.312, 9.793], [8.191, 2.999, 3.371], [7.466, 8.402, 4.582], [10.085, 8.168, 2.547], [0.711, 3.829, 8.186], [3.682, 2.096, 8.174], [2.134, 5.706, 9.781], [2.372, 3.057, 0.478], [8.964, 1.445, 8.791], [1.48, 6.587, 6.784], [9.131, 6.592, 5.374], [7.763, 3.657, 9.606], [6.852, 5.265, 1.655], [3.545, 3.706, 3.76]], "O": [[9.963, 7.304, 6.75], [6.711, 9.217, 3.17], [7.342, 9.763, 8.0], [5.671, 6.169, 9.145], [7.634, 4.587, 8.058], [6.389, 6.927, 4.018], [9.845, 8.091, 0.667], [8.519, 9.722, 5.514], [8.646, 1.822, 2.05], [5.833, 1.285, 1.281], [0.058, 3.89, 6.542], [6.117, 3.841, 0.591], [3.923, 2.191, 10.01], [2.075, 3.021, 4.656], [6.706, 3.063, 5.8], [4.08, 8.578, 2.197], [1.994, 2.773, 8.746], [0.902, 5.854, 4.987], [4.026, 7.981, 4.676], [5.158, 8.504, 7.231], [3.987, 3.166, 2.145], [0.421, 6.334, 2.351], [1.289, 5.575, 8.27], [1.79, 7.885, 3.395], [9.268, 2.262, 4.679], [2.68, 5.19, 3.161], [5.312, 9.052, 10.007], [3.567, 4.681, 9.971], [7.394, 1.908, 9.413], [3.272, 7.035, 0.043], [2.288, 9.477, 9.782], [7.644, 9.702, 0.72], [0.047, 9.556, 8.079], [2.291, 8.233, 6.879], [9.04, 7.688, 3.945], [0.161, 9.926, 2.514], [2.942, 0.943, 6.933], [7.0, 4.378, 3.19], [1.323, 2.163, 1.627], [8.803, 1.776, 7.041], [5.815, 5.716, 6.524], [3.289, 6.034, 6.592], [4.669, 4.665, 4.777], [9.74, 4.031, 3.22], [1.222, 4.548, 0.619], [9.478, 3.159, 9.108], [2.8, 0.163, 3.96], [4.366, 2.159, 4.681], [7.324, 7.047, 1.539], [4.15, 3.548, 7.252], [9.938, 0.772, 0.068], [6.848, 1.736, 3.662], [5.945, 0.424, 5.757], [7.625, 7.515, 6.205], [5.151, 6.083, 1.676], [5.203, 0.965, 8.255], [8.049, 7.409, 8.738], [0.85, 0.638, 5.767], [8.212, 5.072, 5.389], [8.398, 4.729, 0.854]], "Si": [[3.213, 8.788, 3.583], [4.436, 4.843, 6.407], [5.871, 9.936, 7.271], [1.58, 6.229, 3.507], [5.033, 2.667, 1.031], [5.931, 1.873, 5.013], [0.053, 1.198, 1.658], [9.35, 0.987, 5.701], [4.579, 5.926, 0.157]]}}, "structure_relaxed_by_dft": {"cubic_cell_side_angstrom": 10.073, "positions_angstrom": {"Al": [[1.607, 9.81, 7.103], [8.642, 8.489, 7.346], [7.168, 0.575, 2.234], [8.03, 8.023, 0.298], [5.847, 7.701, 2.482], [0.444, 3.715, 4.799], [6.462, 5.279, 4.708], [6.886, 6.273, 7.857], [3.932, 7.7, 6.362], [3.721, 8.766, 0.387], [6.339, 0.402, 9.735], [2.699, 1.409, 5.159], [8.215, 3.658, 6.603], [9.917, 4.795, 1.658], [0.601, 9.301, 9.775], [8.179, 3.0, 3.371], [7.455, 8.386, 4.578], [10.063, 8.155, 2.542], [0.705, 3.826, 8.181], [3.673, 2.081, 8.165], [2.12, 5.709, 9.782], [2.37, 3.054, 0.466], [8.941, 1.457, 8.789], [1.479, 6.57, 6.782], [9.117, 6.575, 5.365], [7.745, 3.662, 9.589], [6.839, 5.264, 1.652], [3.537, 3.697, 3.755]], "O": [[9.954, 7.292, 6.733], [6.706, 9.206, 3.167], [7.345, 9.756, 7.99], [5.658, 6.163, 9.124], [7.62, 4.588, 8.041], [6.382, 6.917, 4.013], [9.832, 8.085, 0.662], [8.505, 9.705, 5.513], [8.637, 1.826, 2.048], [5.824, 1.284, 1.286], [0.055, 3.889, 6.541], [6.103, 3.847, 0.582], [3.92, 2.192, 9.991], [2.064, 3.024, 4.654], [6.697, 3.054, 5.798], [4.084, 8.56, 2.199], [1.987, 2.763, 8.725], [0.896, 5.831, 4.974], [4.019, 7.969, 4.681], [5.167, 8.475, 7.222], [3.983, 3.165, 2.145], [0.419, 6.329, 2.338], [1.287, 5.566, 8.265], [1.79, 7.878, 3.388], [9.246, 2.274, 4.684], [2.689, 5.188, 3.156], [5.323, 9.032, 10.005], [3.548, 4.675, 9.967], [7.368, 1.915, 9.402], [3.268, 7.033, 0.044], [2.293, 9.479, 9.794], [7.644, 9.698, 0.723], [0.06, 9.528, 8.06], [2.297, 8.211, 6.88], [9.03, 7.675, 3.942], [0.161, 9.911, 2.507], [2.936, 0.938, 6.92], [6.986, 4.368, 3.182], [1.336, 2.154, 1.622], [8.798, 1.771, 7.041], [5.806, 5.712, 6.509], [3.275, 6.007, 6.575], [4.668, 4.65, 4.767], [9.729, 4.027, 3.208], [1.209, 4.536, 0.614], [9.46, 3.162, 9.105], [2.799, 0.171, 3.943], [4.353, 2.154, 4.674], [7.308, 7.042, 1.529], [4.159, 3.529, 7.248], [9.926, 0.774, 0.06], [6.843, 1.733, 3.658], [5.932, 0.418, 5.75], [7.615, 7.496, 6.202], [5.14, 6.074, 1.677], [5.191, 0.952, 8.251], [8.04, 7.402, 8.725], [0.852, 0.634, 5.747], [8.202, 5.057, 5.369], [8.38, 4.734, 0.846]], "Si": [[3.212, 8.777, 3.583], [4.434, 4.825, 6.4], [5.868, 9.915, 7.265], [1.581, 6.222, 3.496], [5.026, 2.667, 1.031], [5.919, 1.867, 5.006], [0.055, 1.2, 1.653], [9.335, 0.988, 5.695], [4.572, 5.915, 0.155]]}}, "run_times": ["melt and quench on the learned potential PET-MAD-S 1.6 (with VASP's single points, to correct its pressure), 6 runs (97 to 100 atoms): 5,612 to 6,192 s each on 4 vCPUs (AMD EPYC).", "r²SCAN+rVV10 relaxation in VASP, 6 runs (97 to 100 atoms): 151 to 378 s each on 16 vCPUs (AMD EPYC, Intel Xeon).", "r²SCAN response to a field in VASP, 4 runs (97 to 100 atoms): 363 to 1,011 s each on 16 vCPUs (AMD EPYC, Intel Xeon).", "r²SCAN+rVV10 force constants in VASP, 4 runs (97 to 100 atoms): 309 to 678 s each on 16 vCPUs (AMD EPYC, Intel Xeon).", "r²SCAN+rVV10 elastic constants in VASP, 6 runs (97 to 100 atoms): 539 to 882 s each on 16 vCPUs (AMD EPYC, Intel Xeon).", "HSE06 levels in VASP, 4 runs (97 to 100 atoms): 87 to 207 s each on 16 vCPUs (AMD EPYC).", "r²SCAN optical spectrum in VASP, 4 runs (97 to 100 atoms): 285 to 502 s each on 16 vCPUs (AMD EPYC, Intel Xeon)."]}